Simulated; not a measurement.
{"defect": "interstitial H", "place": "4.6 Å into the amorphous SiO₂ from interface 1, GaN(1-100) under SiO₂", "stack": "SiO₂ on GaN(1-100)", "series": ["interstitial H in a stack of SiO₂ on GaN(1-100), by its depth at interface 2, GaN(1-100) under SiO₂"], "model": "The clean cell has 269 atoms and is 12.7 × 10.4 Å in the plane. It repeats 13 Å of GaN and 12 Å of amorphous SiO₂, with no vacuum. In the plane the GaN has r²SCAN's lattice constant (a = 3.184 Å). The film is one small, fully bonded network of about 2.2 g/cm³, which stands in for the glass. Each face has seven Ga–O and seven N–Si bonds to the film. The cell is one of 48 networks that were annealed by switching bonds under a model of springs, with four H atoms on chosen sorts of site. The learned potential PET-MAD relaxed the lowest, and r²SCAN chose among eight for a low energy, a clean gap, a small field in the channel and a usual density. The cell was aged until 47 anneals and pushes with PET-MAD proposed nothing that r²SCAN put 0.01 eV lower. r²SCAN then relaxed its atoms and its period. A real interface has many local structures, and this is only one.", "method": "Plane-wave PAW DFT in our DFT code, with waves that fade out about a cutoff of 510 eV and end at 561, the one k-point (¼, ¼, ¼) and 0.01 eV of Gaussian smearing. The meta-GGA r²SCAN and the screened hybrid HSE06 each relaxed all the atoms, at a fixed lattice. The learned potential PET-MAD, which knows no charge, relaxed 70 starts near this site and proposed 28 forms. Rough neutral single points, and then the relaxed states' orbitals, suggested which charges could be stable with the Fermi level between about -1.1 and 4.8 eV on HSE06's scale below. No charge past ±4 was tried, nor past ±2 in a cell that differs from the clean one only by an O atom or an added H. r²SCAN relaxed the likeliest forms, and some that were built by rule, with the charge +1, 0 or −1. In each charge that it held, it also relaxed any new form among the lowest two that another learned potential found from those forms and 32 or more distortions. That search had two rounds, whose starts and forms are counted together, repeats included. The second had more and other distortions, and handed up to twice as many forms to r²SCAN. HSE06 relaxed the lowest of them and further starts, with the charge +1, 0 or −1. Each charge's lowest state was then solved again, in every functional, with a free spin and a search for lower electronic states. A charge counts only if it stays at the defect. Its periodic images are removed by this study's own solution of Komsa and Pasquarello's model, with a Gaussian charge and a fitted dipole between layers of calculated permittivity, lined up at the far atoms. As a check, HSE06 relaxed each state again in a cell of twice the area, without that search. A layer's band edges are calculated apart, in the same functional on a k-mesh, and lined up by the potential at its inner atoms. They are the bulk material's, and lack a thin layer's confinement, though a monolayer's are those of the lone sheet. A crystal's have r²SCAN's shift from spin–orbit coupling, which nothing else has, and a glass's lie in the tails of its bands. No energy has vibrations or temperature.", "known_errors": "Against 10 measured levels of dangling bonds at Si and SiC under SiO₂, HSE06 was 0.58 eV off on average (28% of the gap). That failed our check, as it did no better between like cases than predicting no change. On Si its +1/0 levels were on average 0.31 eV too low (28%), and its 0/−1 levels 0.13 eV too high (12%). On SiC those of a C adatom over a second-layer C, which may not be the measured centre, were 2.01 eV too high (62%). On the hollow site, which was tried afterwards, its +1/0 level was 0.43 eV too low (13%), and its 0/−1 level 0.92 eV too high (28%). Against 46 measured levels of main-group defects in bulk crystals, placed in the middle of such stacks' channels, HSE06 gave a value for 43, and was 0.13 eV off on average (7% of the gap). That missed our marks, but beat predicting no change between like cases. Against 24 measured levels of transition metals placed likewise, HSE06 was 0.18 eV off on average (13% of the gap). That passed our check. Against 9 measured levels in insulators, which are less surely assigned, HSE06 gave a value for 7, and was 0.54 eV off on average (8% of the insulator's calculated gap), mostly too low. That missed our marks, but beat predicting no change between like cases. Against 36 measured valence offsets at insulators, HSE06 was 0.73 eV off on average (36% of their size), mostly too low. That missed our marks, but beat predicting no change between like cases. HSE06's isotropic hyperfine couplings were a median of 22% from 9 measured ones. That missed our marks, but beat predicting no change between like cases. A 4×4 k-mesh moved r²SCAN's formation energies of seven defects by up to 0.03 eV (about 1%) in a stack on Si that is 12 Å wide, and a Si vacancy's by 0.18 eV (about 5%) in one of 11 Å. The search for forms had one round unless the method says two, and it can miss a lower one, above all in a glass. After one round, a harder search put some charge over 0.1 eV lower in r²SCAN in 18 of 70 random defects, by 0.55 eV on average (19% of those formation energies) and up to 1.3. After two, a third round did so in 8 of 50 others, by 0.47 eV on average (23% of those formation energies) and up to 1.0. A state with fewer than two unpaired electrons had our DFT code's light search for lower electronic states, and its standard one lowered none of 180 such states. In 139 defects, VASP's r²SCAN levels on the same structures differed by 0.02 eV on average (0.8% of the first layer's HSE06 gap).", "notes": ["The defect may have further levels in its own layer's wider gap, since a charge whose orbital lies in the bands of GaN can't be kept on it here.", "In charge +1 it lies 2.0 Å into the amorphous SiO₂ from interface 1, GaN(1-100) under SiO₂.", "In charge −1 it lies 3.3 Å into the amorphous SiO₂ from interface 2, GaN(1-100) under SiO₂.", "At a level outside the gap of GaN, one of the two charges would in time give its carrier to those bands. It stays at the defect here, since this thin cell's gap is wider or its own atoms hold it."], "conventions": "Edges, levels and orbitals count from each functional's own valence edge of GaN, where that layer comes nearest to the defect. A formation energy has the Fermi level there, and exchanges atoms with H₂ molecules. Atoms keep their numbers in the clean stack. The near atoms' places count from the defect's centre, with z across the layers. Each is at its periodic image nearest that, so a bond may cross the cell's edge. An IAO charge is an atom's charge in our DFT code's intrinsic atomic orbitals. A distortion includes any shift of whole layers against each other, which so small a cell can exaggerate.", "band_edges_eV": {"HSE06": {"GaN": {"valence": 0.0, "conduction": 3.21}, "amorphous SiO₂": {"valence": -1.04, "conduction": 6.43}}, "HISS": {"GaN": {"valence": 0.0, "conduction": 4.06}, "amorphous SiO₂": {"valence": -1.29, "conduction": 7.26}}, "TASK": {"GaN": {"valence": 0.0, "conduction": 3.11}, "amorphous SiO₂": {"valence": -0.88, "conduction": 7.62}}, "r²SCAN": {"GaN": {"valence": 0.0, "conduction": 2.36}, "amorphous SiO₂": {"valence": -0.76, "conduction": 5.6}}, "G₀W₀ from HSE06, in the bulk crystal, on HSE06's scale, with no like correction to the defect's levels": {"known_error": "G₀W₀'s edges aren't shown to be better than the hybrids'. It has no vertex terms or vibrations, its gap of Si is 1.41 eV, or 26% over the 1.12 measured at room temperature, and a start from r²SCAN made seven crystals' gaps 6 to 15% narrower.", "GaN": {"valence": -0.8, "conduction": 3.11}}}, "lowest held charges as the Fermi level rises through the gap of GaN": {"HSE06": ["+1"], "HISS": ["+1"], "TASK": ["+1", "−1"], "r²SCAN": ["+1"]}, "charge_transition_levels": [{"charges": "+1/0", "eV": {"HSE06": 4.48, "HISS": 4.88, "TASK": 3.64, "r²SCAN": 3.81}, "against GaN": {"over the conduction edge": ["HSE06", "HISS", "TASK", "r²SCAN"]}, "in_HSE06": {"both_charges_can_be_the_lowest": false, "note": "The two charges differ in their bonds, so the distortion and any relaxation energy include that rebonding, which may have a barrier.", "from the edges of GaN, eV": {"over_valence": 4.48, "under_conduction": -1.27}, "from the edges of amorphous SiO₂, eV": {"over_valence": 5.52, "under_conduction": 1.95}, "eV in a cell of twice the area": 4.48}}, {"charges": "+1/−1", "eV": {"HSE06": 3.58, "HISS": 4.06, "TASK": 2.99, "r²SCAN": 2.92}, "against GaN": {"over the conduction edge": ["HSE06", "HISS", "r²SCAN"], "in the gap": ["TASK"]}, "in_HSE06": {"both_charges_can_be_the_lowest": true, "mass_weighted_distortion_angstrom_root_u": 10.9, "note": "The two charges differ in their bonds, so the distortion and any relaxation energy include that rebonding, which may have a barrier.", "from the edges of GaN, eV": {"over_valence": 3.58, "under_conduction": -0.37}, "from the edges of amorphous SiO₂, eV": {"over_valence": 4.62, "under_conduction": 2.85}, "eV in a cell of twice the area": 3.59}}, {"charges": "0/−1", "eV": {"HSE06": 2.68, "HISS": 3.24, "TASK": 2.34, "r²SCAN": 2.03}, "against GaN": {"in the gap": ["HSE06", "HISS", "TASK", "r²SCAN"]}, "in_HSE06": {"both_charges_can_be_the_lowest": false, "mass_weighted_distortion_angstrom_root_u": 9.2, "note": "The two charges differ in their bonds, so the distortion and any relaxation energy include that rebonding, which may have a barrier.", "from the edges of GaN, eV": {"over_valence": 2.68, "under_conduction": 0.53}, "from the edges of amorphous SiO₂, eV": {"over_valence": 3.72, "under_conduction": 3.75}, "at the fixed atoms of charge −1": {"vertical_level_eV": 0.18, "relaxation_energy_eV": 2.5}, "eV in a cell of twice the area": 2.7}}], "U = E(q+1) + E(q−1) − 2E(q), in eV, by q": {"0": {"HSE06": -1.81, "HISS": -1.64, "TASK": -1.31, "r²SCAN": -1.78}}, "charge_states": [{"charge": "+1", "formation_energy_eV": {"HSE06": -2.2, "HISS": -2.61, "r²SCAN": -1.56}, "in_HSE06": {"net_spin_moment_mu_B": 0, "atoms": [{"atom": "H270", "bonds_angstrom": {"O234": 1.056}, "iao_charge": 0.4}], "new_bonds_angstrom": {"O234–H270": 1.06}, "largest_move_of_a_host_atom_angstrom": {"within 5 Å": 0.31, "beyond": 0.18}, "included_correction_for_periodic_images_eV": 0.17, "near_atoms_angstrom": {"O245": [2.54, 1.25, 1.12], "O234": [1.36, -2.15, -1.78], "O235": [-2.79, 1.42, -0.06], "O211": [3.06, -0.51, -0.69], "O203": [-2.96, -1.19, 0.12], "O250": [0.02, -3.22, 0.12], "H270": [0.74, -1.89, -2.59], "O221": [-1.17, 0.75, -3.08], "O262": [-0.91, -0.47, 3.22], "O255": [0.54, 2.71, 2.02], "O213": [-1.14, 3.35, -0.01], "Si168": [-3.62, 0.12, -0.55], "O252": [1.44, 1.29, -3.12], "Si194": [3.68, 0.22, 0.63], "O242": [1.77, -0.96, 3.17], "Si167": [2.97, -1.54, -1.89], "Si180": [0.3, -1.49, 3.57]}}, "change of HSE06's formation energy in a cell of twice the area, eV": 0.0, "higher_forms_without_the_electronic_search": {"r²SCAN": [{"eV_higher": 0.45, "net_spin_moment_mu_B": 0, "new_bonds_angstrom": {"O256–H270": 0.98}}, {"eV_higher": 0.65, "net_spin_moment_mu_B": 0, "new_bonds_angstrom": {"O251–H270": 0.99}}, {"eV_higher": 0.68, "net_spin_moment_mu_B": 0, "new_bonds_angstrom": {"O267–H270": 0.99}}, {"eV_higher": 0.78, "net_spin_moment_mu_B": 0, "new_bonds_angstrom": {"O264–H270": 0.97}}]}}, {"charge": "0", "formation_energy_eV": {"HSE06": 2.28, "HISS": 2.27, "r²SCAN": 2.25}, "in_HSE06": {"net_spin_moment_mu_B": 1, "atoms": [{"atom": "H270", "bonds_angstrom": {}, "iao_charge": 0.01}], "largest_move_of_a_host_atom_angstrom": {"within 5 Å": 0.01, "beyond": 0.01}, "hirshfeld_spins": {"H270": 0.87}, "hyperfine_couplings_MHz": [{"atom": "H270", "isotope": "H-1", "isotropic": 1457.0, "principal_values": [1456.4, 1456.7, 1457.9]}, {"atom": "O245", "isotope": "O-17", "isotropic": -3.4, "principal_values": [-5.2, -2.5, -2.5]}, {"atom": "O234", "isotope": "O-17", "isotropic": -3.3, "principal_values": [-5.1, -2.5, -2.5]}, {"atom": "O235", "isotope": "O-17", "isotropic": -2.9, "principal_values": [-4.7, -2.0, -1.9]}], "localised_orbitals": [{"eV": -0.31, "spin": "up", "filling": 1.0, "share_on_the_near_atoms": 0.97, "largest_shares": {"H270": 0.88}}], "included_correction_for_periodic_images_eV": 0.0, "near_atoms_angstrom": {"H270": [0.0, 0.0, 0.0], "O234": [1.51, -2.16, -1.52], "O245": [2.56, 1.23, 1.13], "O235": [-2.77, 1.4, -0.06], "O203": [-2.98, -1.21, 0.13], "O211": [3.21, -0.42, -0.76], "O250": [-0.09, -3.33, 0.05], "O262": [-0.91, -0.48, 3.22], "O221": [-1.18, 0.77, -3.08], "O255": [0.55, 2.7, 2.03], "O213": [-1.11, 3.32, -0.01], "Si168": [-3.61, 0.11, -0.55], "O252": [1.44, 1.3, -3.13], "O242": [1.78, -0.96, 3.15], "Si194": [3.72, 0.25, 0.61], "Si167": [2.97, -1.58, -1.86], "Si180": [0.31, -1.51, 3.53]}}, "change of HSE06's formation energy in a cell of twice the area, eV": 0.0, "higher_forms_without_the_electronic_search": {"r²SCAN": [{"eV_higher": 0.05, "net_spin_moment_mu_B": 1}]}}, {"charge": "−1", "formation_energy_eV": {"HSE06": 4.96, "HISS": 5.51, "r²SCAN": 4.29}, "in_HSE06": {"net_spin_moment_mu_B": 0, "atoms": [{"atom": "H270", "bonds_angstrom": {"Si180": 1.483}, "iao_charge": -0.23}], "new_bonds_angstrom": {"Si180–H270": 1.48}, "largest_move_of_a_host_atom_angstrom": {"within 5 Å": 0.92, "beyond": 0.33}, "localised_orbitals": [{"eV": 1.0, "spin": "both", "filling": 1.0, "share_on_the_near_atoms": 0.95, "largest_shares": {"H270": 0.4, "O267": 0.33, "O207": 0.1}}], "included_correction_for_periodic_images_eV": 0.18, "near_atoms_angstrom": {"O245": [2.51, 1.22, 1.17], "O234": [1.47, -2.26, -1.44], "O235": [-2.75, 1.4, -0.09], "O203": [-2.98, -1.18, 0.09], "O211": [3.12, -0.46, -0.71], "O221": [-1.18, 0.78, -3.1], "O255": [0.56, 2.82, 2.03], "O213": [-1.12, 3.36, -0.02], "O262": [-1.01, -0.92, 3.34], "O250": [-0.55, -3.57, -0.43], "Si168": [-3.62, 0.13, -0.57], "O252": [1.43, 1.33, -3.14], "Si194": [3.66, 0.2, 0.67], "Si167": [2.9, -1.62, -1.81], "O242": [1.75, -1.19, 3.26], "Si180": [0.29, -1.96, 3.54], "H270": [0.14, -3.36, 4.01]}}, "change of HSE06's formation energy in a cell of twice the area, eV": 0.02, "higher_forms_without_the_electronic_search": {"r²SCAN": [{"eV_higher": 0.44, "net_spin_moment_mu_B": 0, "new_bonds_angstrom": {"Si173–H270": 1.49}}, {"eV_higher": 0.51, "net_spin_moment_mu_B": 0, "new_bonds_angstrom": {"Si174–H270": 1.57}}, {"eV_higher": 0.74, "net_spin_moment_mu_B": 0, "new_bonds_angstrom": {"Si179–H270": 1.48}}, {"eV_higher": 0.83, "net_spin_moment_mu_B": 0, "new_bonds_angstrom": {"Si176–H270": 1.51}}, {"eV_higher": 0.9, "net_spin_moment_mu_B": 0, "new_bonds_angstrom": {"Si173–H270": 1.52}}, {"eV_higher": 1.03, "net_spin_moment_mu_B": 0, "new_bonds_angstrom": {"Si166–H270": 1.53}}, {"eV_higher": 1.13, "net_spin_moment_mu_B": 0, "new_bonds_angstrom": {"Si170–H270": 1.54}}]}}], "agreement_of_the_functionals": {"formation_energies_of_one_sign": "3 of 3"}, "run_times": ["r²SCAN relaxation in our DFT code, 17 runs (269 to 270 atoms): 61 to 1,495 s each on 16 vCPUs (AMD EPYC, AMD EPYC 9755, Intel Xeon, Intel Xeon 6975P-C).", "search of the defect's forms with the learned potential PET-MAD, 2 runs (270 atoms): 299 to 391 s each on 16 vCPUs (Intel Xeon).", "r²SCAN single point with a search for lower states in our DFT code (269 atoms): 144 s on 16 vCPUs (AMD EPYC).", "r²SCAN rough single points on the proposed forms in our DFT code, 5 runs (270 atoms): 70 to 364 s each on 16 vCPUs (AMD EPYC, AMD EPYC 9755, Intel Xeon).", "relaxations with a learned potential, and not DFT, 6 runs (270 atoms): 5 to 16 s each on one shared H100.", "r²SCAN relaxation in our DFT code, 13 runs (269 to 270 atoms): 13 to 27 s each on one H100.", "r²SCAN single point with a search for lower states in our DFT code, 4 runs (270 atoms): 13 to 15 s each on one H100.", "HSE06 relaxation in our DFT code (269 atoms): 459 s on 16 vCPUs (AMD EPYC).", "HSE06 single point with a search for lower states in our DFT code (269 atoms): 43 s on one H200.", "HSE06 relaxation in our DFT code, 6 runs (270 to 539 atoms): 19 to 64 s each on one H100.", "HSE06 single point with a search for lower states in our DFT code, 4 runs (270 atoms): 42 to 102 s each on one H100.", "HISS single point with a search for lower states in our DFT code, 3 runs (270 atoms): 57 to 58 s each on one H100.", "HISS single point with a search for lower states in our DFT code (269 atoms): 66 s on one H200.", "TASK single point with a search for lower states in our DFT code, 3 runs (270 atoms): 13 to 17 s each on one H100.", "TASK single point with a search for lower states in our DFT code (269 atoms): 142 s on 16 vCPUs (AMD EPYC).", "HSE06 relaxation in our DFT code (538 atoms): 42 s on one H200."]}